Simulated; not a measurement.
{"formula": "FeGaAl", "space_group": "I4mm", "property": "electric field gradients and quadrupole couplings", "method": {"name": "r²SCAN", "program": "dft", "known_error": "In our tests on 74 crystals, none a known magnet or with a U, 83 quadrupole couplings lay typically 10% from the measured ones, but small ones can be far off, and in four salts with nearly degenerate d orbitals Fe's Mössbauer splittings were mostly 1.6 to 3 times too large."}, "notes": ["The gradients are for atoms at rest. Vzz is the tensor's principal value of largest size. A coupling is the size of eQVzz/h, for the isotope's tabulated quadrupole moment Q (Stone, IAEA, INDC(NDS)-0833, 2021).", "The gradients are those of the magnetic state, whose order, uneven filling of the orbitals or slight distortion can give a site a gradient or an asymmetry that the structure's symmetry forbids. Where it makes a site's atoms differ, the largest is given. An NQR line leaves out the hyperfine field of that order, which would split it.", "The remaining notes are on the crystal's structure and ground state.", "r²SCAN puts the magnetic metals Cr, Fe and Co too low in energy beside many of their compounds, so one that has been made can seem unstable, most of all where that element is among its competing phases.", "r²SCAN can give a metal moments that are too large, or that the real one lacks, and can choose the wrong order."], "caution": "Some of these results are doubtful; see the notes after them.", "structure": {"cell": {"a": 3.069, "c": 8.237}, "sites": [["Fe", "2a", 0, 0, 0], ["Ga", "2a", 0, 0, 0.3421], ["Al", "2a", 0, 0, 0.6576]], "relaxed_in": "r²SCAN", "starting_structure": "a calculated one from the Alexandria database"}, "values": {"sites": {"Fe": {"Vzz_1e21_V_per_m2": -3.21, "asymmetry": 0.07}, "Ga": {"Vzz_1e21_V_per_m2": -3.07, "asymmetry": 0.17, "isotope": "69Ga", "quadrupole_coupling_size_MHz": 12.7, "highest_NQR_line_MHz": 6.38}, "Al": {"Vzz_1e21_V_per_m2": -0.61, "asymmetry": 0.3, "Vzz_axis": "along c (along its bonds to Fe and Ga)", "isotope": "27Al", "quadrupole_coupling_size_MHz": 2.15, "highest_NQR_line_MHz": 0.635}}}, "ground_state": {"method": "r²SCAN", "program": "dft", "energy_above_hull_meV_per_atom": 68, "magnetic_order": "antiferromagnetic"}, "notes_on_the_results": {"notes": ["By Löwdin's projections, Al's p orbital along the axis of Vzz holds 0.77 electrons, and the two across it 0.72 each on average. These counts move charge from anions to cations, so they compare only between sites with like neighbours, and to about 0.03 electron. In our tests an imbalance of under 0.2 electron followed the gradient poorly.", "At Fe and Ga, a coarser mesh of k-points may change the gradient by up to a quarter, or by 0.04 × 10²¹ V/m² where it is small.", "The remaining notes are on the crystal's structure and ground state.", "In its magnetic order, a distortion strains the crystal by up to 0.3%, which is averaged out in the structure that is given."]}, "run_times": {"this_property": ["r²SCAN single point with electric field gradients, 2 runs (6 atoms, spin-polarised): 47 s (2,430 k-points) and 74 s (5,096 k-points) on 16 vCPUs (AMD EPYC).", "r²SCAN single point (6 atoms, 1,152 k-points, spin-polarised): 60 s on 4 vCPUs (AMD EPYC).", "Together these used 36 vCPU-minutes."]}}